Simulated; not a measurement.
{"formula": "MgSe", "space_group": "P6_3/mmc", "property": "dielectric response", "method": {"name": "r²SCAN perturbation theory, at 0 K", "program": "dft", "known_error": "In our tests against measurements, in r²SCAN, electronic permittivities of main-group and closed-shell compounds were typically 4% too high (65 crystals), and static ones under 20 were 4% off (85, mostly measured at room temperature)."}, "notes": ["The indices and the reflectance, at normal incidence, hold well below the gap and above the vibrations, and the polarisability is by Clausius and Mossotti's relation. A single permittivity is a mean over directions, and the single index and the reflectance follow from the mean electronic permittivity. The principal indices are listed lowest first, and the birefringence is their spread.", "Tensors have x along a and y in the plane of a and b, and a Born tensor is that of the atom at its site's listed position, with a row for each direction of the field.", "The listed frequencies are harmonic, at Γ and transverse, with each degenerate set given once. Stability away from Γ wasn't calculated.", "The remaining notes are on the crystal's structure and ground state.", "The gap in r²SCAN is typically 20 to 30% too narrow, by our tests."], "caution": "Some of these results are doubtful; see the notes after them.", "structure": {"cell": {"a": 3.846, "c": 6.416}, "sites": [["Mg", "2a", 0, 0, 0], ["Se", "2c", "1/3", "2/3", 0.25]], "relaxed_in": "r²SCAN", "starting_structure": "a calculated one from the Alexandria database"}, "values": {"static_permittivity": 14.8, "electronic_permittivity": 5.82, "ionic_permittivity": 9.02, "refractive_index": 2.41, "principal_refractive_indices": [2.41, 2.413, 2.413], "birefringence": 0.003, "reflectance_below_the_gap": 0.171, "electronic_polarisability_Å3_per_formula_unit": 6.05, "static_permittivity_tensor": [[14.2, 0, 0], [0, 14.2, 0], [0, 0, 16.1]], "electronic_permittivity_tensor": [[5.82, 0, 0], [0, 5.82, 0], [0, 0, 5.81]], "born_charges_e": [{"site": "Mg", "mean": 2.36, "tensor": [[2.34, 0, 0], [0, 2.34, 0], [0, 0, 2.4]]}, {"site": "Se", "mean": -2.36, "tensor": [[-2.34, 0, 0], [0, -2.34, 0], [0, 0, -2.4]]}], "infrared_active_frequencies_cm-1": [190, 206], "permittivity_that_each_adds": [3.43, 5.58], "other_optical_frequencies_cm-1": [125, 156, 177, 374], "highest_polar_longitudinal_frequency_cm-1": 321}, "measured": ["Measured on MgSe (rock-salt, Fm-3m): electronic permittivity 5.95.", "Measured on MgSe (halite type, Fm-3m): refractive index 2.48 (at 589 nm).", "Measured on MgSe (phase not stated): refractive index 2.42 (at 589 nm).", "Measured on MgSe (rock salt, Fm-3m): refractive index 2.44 (at 589 nm)."], "ground_state": {"method": "r²SCAN", "program": "dft", "energy_above_hull_meV_per_atom": 24, "magnetic_order": "none"}, "notes_on_the_results": {"notes": ["The k-mesh may be coarse for the vibrations. It wasn't refined further, since a small error in their forces would change the static permittivity by under 4%.", "Of the 9.02 that the ions add to the mean permittivity, 5.58 comes from the vibration at 206 cm⁻¹ (kinetic energy 76% Mg and 24% Se) and 3.43 from that at 190 cm⁻¹ (76% Mg and 24% Se). The polar vibrations' mean frequency, weighted by what each adds and taken over inverse squares, is 199 cm⁻¹.", "The lowest optical vibration's kinetic energy is 100% Se, and the highest one's 100% Mg.", "The structure's symmetry forbids piezoelectricity.", "The remaining notes are on the crystal's structure and ground state.", "The crystal lies 24 meV per atom above another structure of this formula, one from the Materials Project in space group P6_3mc.", "Another structure of this formula, a measured one (COD 9008673) in space group Fm-3m, lies 12 meV per atom below the crystal."]}, "run_times": {"this_property": ["r²SCAN DFPT Γ-point phonons, permittivity and Born charges with their ground state (4 atoms, 144 k-points, 320-point k-mesh for the density and further k-points of its own for the field's response): 29 s on 4 vCPUs (Intel Xeon)."]}}